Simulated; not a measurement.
{"formula": "MgGa9Al2", "space_group": "P4/mmm", "property": "plasma frequency and Fermi velocity", "method": {"name": "r²SCAN", "program": "The DFT code and BoltzTraP2 26.3.1", "known_error": "In our tests on 28 metals, its plasma frequencies missed the measured ones by 13% in the median and were mostly too high, most of all in the magnets Fe and FeSn, at 1.7 and 2.6 times the measured."}, "notes": ["BoltzTraP2 interpolated the bands from 11616 irreducible k-points. The sums over the Fermi surface are at 300 K, without spin–orbit coupling. The plasma frequency is Drude's, unscreened. All electrons are taken to have one mean free path λ, which isn't calculated. Correlations that make electrons heavier are left out."], "structure": {"cell": {"a": 4.152, "c": 12.13}, "sites": [["Mg", "1a", 0, 0, 0], ["Ga", "1c", 0.5, 0.5, 0], ["Ga", "2e", 0, 0.5, 0.5], ["Ga", "2h", 0.5, 0.5, 0.3352], ["Ga", "4i", 0, 0.5, 0.1716], ["Al", "2g", 0, 0, 0.3328]], "relaxed_in": "r²SCAN", "starting_structure": "a calculated one from the Alexandria database"}, "values": {"plasma_frequency_eV": 9.69, "rms_fermi_velocity_1e5_m_per_s": 13.0, "resistivity_times_mean_free_path_1e-16_ohm_m2": 7.21, "lowest_plasma_frequency_eV": 9.12, "highest_plasma_frequency_eV": 9.97, "resistivity_times_mean_free_path_along_best_axis_1e-16_ohm_m2": 6.79, "resistivity_times_mean_free_path_along_worst_axis_1e-16_ohm_m2": 8.21}, "ground_state": {"method": "r²SCAN", "program": "dft", "energy_above_hull_meV_per_atom": 112, "magnetic_order": "none"}, "notes_on_the_results": {"notes": ["The plasma frequency is 9.97 eV in the ab plane and 9.12 along c, with a root mean square of 9.69. On their own k-mesh, these sums have 0.37 states per eV and atom at the Fermi level.", "The resistivity times λ is 6.79 × 10⁻¹⁶ Ω m² in the ab plane and 8.21 along c, with a harmonic mean of 7.21."]}, "run_times": {"this_property": ["r²SCAN single point with band energies (12 atoms, 200 k-points, bands at 50 k-points): 17 s on 4 vCPUs (AMD EPYC).", "r²SCAN single point with band energies, 20 runs (12 atoms, 200 k-points): from 7 s (bands at 105 k-points) to 43 s (bands at 1,660 k-points) on 16 vCPUs, summing to 10 min.", "BoltzTraP2, band interpolation and Boltzmann transport, 5 runs (12 atoms, 10 bands): from 15 s (105 irreducible k-points) to 31 s (1,632 irreducible k-points) on 4 vCPUs (AMD EPYC), summing to 95 s.", "BoltzTraP2, band interpolation and Boltzmann transport, 2 runs (12 atoms, 10 bands): 1.8 min (4,224 irreducible k-points) and 12 min (11,616 irreducible k-points) on 32 vCPUs (AMD EPYC).", "Together these used 10 vCPU-hours."]}}